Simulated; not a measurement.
{"formula": "TaPdTe5", "space_group": "Cmcm", "property": "relaxed structure and formation energy", "method": {"name": "r²SCAN+rVV10", "program": "dft", "known_error": "On layered crystals in our tests, it missed measured formation enthalpies by 0.08 eV per atom and volumes by 1.9% on average. Its competing phases and elements may have used any of our builds. Put on one zero, their energies agreed within 0.13 meV per atom in nine of ten, but about one magnetic run in fifty ended in another state."}, "notes": ["A learned potential took the relaxation's first steps, and DFT finished it. No distortion of lower symmetry was looked for, except any that an order of spins or orbitals brings, so the crystal may be unstable against one.", "The values with spin–orbit coupling rest on a further run, with no atom moved. All the others leave it out.", "The hull is built from a list of measured and predicted phases of these elements, in the same method. Most of those were relaxed by a learned potential and then loosely by DFT, which in a few left the potential's cell as it was.", "In our tests the cohesive energies of 22 transition metals missed by 0.4 eV per atom on average, and a compound carries its elements' errors in proportion.", "The states at the Fermi level are averaged over about 0.1 eV.", "A label such as Te1 counts that element's sites, in the structure's order.", "The formation energy is relative to fcc Pd (ferromagnetic in r²SCAN+rVV10, unlike the real metal; the moments lower that metal by about 10 meV per Pd atom), bcc Ta and trigonal Te."], "structure": {"cell": {"a": 3.718, "b": 13.598, "c": 15.562}, "sites": [["Pd", "4a", 0, 0, 0], ["Ta", "4c", 0, 0.4877, 0.25], ["Te", "4c", 0, 0.8308, 0.25], ["Te", "8f", 0, 0.0985, 0.15], ["Te", "8f", 0, 0.3905, 0.0815]], "relaxed_in": "r²SCAN+rVV10", "before_relaxation": {"source": "a guess, made by putting other elements into another crystal's structure, and relaxing or resizing it with learned potentials", "space_group": "Cmcm", "cell": {"a": 3.758, "b": 14.035, "c": 15.548}, "sites": [["Pd", "4a", 0, 0, 0], ["Ta", "4c", 0, 0.4958, 0.25], ["Te", "4c", 0, 0.8428, 0.25], ["Te", "8f", 0, 0.1014, 0.1498], ["Te", "8f", 0, 0.3973, 0.0842]]}}, "values": {"formation_energy_eV_per_atom": -0.364, "energy_above_hull_meV_per_atom": 0, "cohesive_energy_eV_per_atom": 3.98, "band_gap_eV": 0.0, "states_at_fermi_level_per_eV_per_atom": 0.24, "unenhanced_sommerfeld_coefficient_mJ_per_K2_per_mol_of_atoms": 0.57, "density_g_per_cm3": 7.81, "volume_Å3_per_atom": 28.1, "magnetic_order": "none", "formation_energy_with_spin_orbit_eV_per_atom": -0.359, "band_gap_with_spin_orbit_eV": 0.0, "states_at_fermi_level_with_spin_orbit_per_eV_per_atom": 0.26, "dimensions_of_bonding": 2, "is_polar": false, "nearest_neighbours_Å": {"Pd–Te": 2.69, "Ta–Te": 2.83}, "neighbours": {"Pd": "6 Te (2 at 2.69 and 4 at 2.70 Å) [PdTe₆ octahedron, angles 82 to 98°]", "Ta": "8 Te (2 at 2.83, 4 at 2.85 and 2 at 2.94 Å)", "Te1": "2 Ta at 2.83 Å (82° apart) and 4 Te at 3.31 Å", "Te2": "1 Pd at 2.69 Å, 2 Ta at 2.85 Å and 1 Te at 3.11 Å", "Te3": "2 Pd at 2.70 Å, 1 Ta at 2.94 Å and 2 Te at 3.31 Å"}, "shortest_distances_of_other_pairs_Å": {"Pd–Pd": 3.72, "Ta–Ta": 3.72}, "lowest_mixture_of_other_formulas": [{"formula": "Ta4Pd3Te16", "space_group": "C2/m", "share_of_atoms": 0.548, "formation_energy_eV_per_atom": -0.378, "structure_is_from": "the Materials Project"}, {"formula": "TaTe4", "space_group": "P4/ncc", "share_of_atoms": 0.238, "formation_energy_eV_per_atom": -0.297, "structure_is_from": "the Materials Project"}, {"formula": "PdTe2", "space_group": "P-3m1", "share_of_atoms": 0.214, "formation_energy_eV_per_atom": -0.349, "structure_is_from": "the Materials Project"}], "energy_above_that_mixture_meV_per_atom": -11}, "measured": ["Measured: band gap 0 eV (layered orthorhombic, metallic, no gap)."], "notes_on_the_results": {"notes": ["Through its 6 Te, Pd shares edges with 2 Pd and 4 Ta. Through its 8 Te, Ta shares faces with 2 Ta, and edges with 4 Pd.", "The strongest bonds, judged by their lengths, form layers, and the shortest contact between those is Te–Te at 3.98 Å.", "Another structure of this formula, one built by analogy in space group Pnma, lies 5 meV per atom above the crystal, which counts as a tie, and its volume is about 2% smaller.", "No lower state came from starting with parallel spins.", "Its electrons could fill whole bands, but these overlap the next by at least 1.92 eV."]}, "run_times": {"relaxation_and_ground_state": ["The learned potential PET-MAD, first guess at the structure, which DFT may not use (14 atoms): 13 s on 4 vCPUs (AMD EPYC).", "r²SCAN+rVV10 single point, 2 runs (14 atoms): 19 s (96 k-points, light settings) and 27 s (24 k-points, spin-polarised) on 4 vCPUs (AMD EPYC).", "r²SCAN+rVV10 single point, 2 runs (14 atoms, 96 k-points, spin-polarised, light settings): 12 to 13 s each on 16 vCPUs (AMD EPYC).", "r²SCAN+rVV10 relaxation, 2 runs (14 atoms): 27 s (120 k-points, 8 steps) and 37 s (324 k-points, 6 steps) on 16 vCPUs (AMD EPYC).", "r²SCAN+rVV10 single point with band energies (14 atoms, 225 k-points, bands at 130 k-points): 29 s on 16 vCPUs (AMD EPYC).", "r²SCAN+rVV10 single point with density of states (14 atoms, 54 k-points, 432-point k-mesh for the density of states): 18 s on 16 vCPUs (AMD EPYC).", "r²SCAN+rVV10+SOC single point with density of states (14 atoms, 54 k-points, 432-point k-mesh for the density of states): 66 s on 16 vCPUs (AMD EPYC).", "Together these used 58 vCPU-minutes."]}}